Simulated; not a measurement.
{"formula": "Sr3Ti2O7", "space_group": "I4/mmm", "property": "the band gap in the modified Becke–Johnson potential, a semilocal stand-in for a hybrid", "method": {"name": "the mBJ potential, starting from the crystal as relaxed in r²SCAN", "program": "VASP 6.6.1", "run_in": "mBJ", "in_general": "Tran and Blaha's potential (2009) is made for gaps. It is self-consistent on the ground state's structure and magnetic order, without spin–orbit coupling. In our tests against measured gaps, it erred by 0.2 eV without bias for 29 common s–p semiconductors, where r²SCAN was 0.55 too low. mBJ averaged 0.7 too low for wide-gap insulators, 0.4 for empty d shells and 1.3 for copper(I). Open d shells can be far off. VASP gives the potential and its levels, and our own scripts find the band edges.", "caveats": ["The authors of mBJ fitted its two parameters to the measured band gaps of 23 solids, and this crystal may have been among them."]}, "structure": {"cell": {"a": 3.902, "c": 20.343}, "sites": [["Sr", "2a", 0, 0, 0], ["Sr", "4e", 0, 0, 0.1843], ["Ti", "4e", 0, 0, 0.4024], ["O", "2b", 0, 0, 0.5], ["O", "4e", 0, 0, 0.3064], ["O", "8g", 0, 0.5, 0.0961]], "relaxed_in": "r²SCAN", "starting_structure": "a measured one from the Crystallography Open Database"}, "values": {"band_gap_in_mBJ_in_eV": 2.76, "excess_of_the_least_direct_gap_over_the_band_gap_in_mBJ_in_eV": 0.3}, "notes_on_the_results": {"notes": ["Band gap in mBJ, by VASP, on the structure that r²SCAN gave: 2.76 eV, indirect, from the zone-boundary point k = (0.5, 0.5, 0) to Γ. The least direct gap is 3.06 eV, at Γ. Here k is in the reciprocal axes of the conventional cell.", "The potential's strength c, which follows from the cell's mean of |∇ρ|/ρ, is 1.41. Becke and Johnson's own potential has c = 1.", "Band gap in r²SCAN itself, by our DFT code in the ground state: 2.35 eV, indirect, from the zone-boundary point k = (0.5, 0.5, 0) to Γ."]}, "run_times": {"this_calculation": ["VASP, mBJ ground state and band-edge search (12 atoms, 64 k-points): 3.6 min on 16 vCPUs (AMD EPYC)."]}}